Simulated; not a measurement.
{"formula": "CaFeAsF", "space_group": "P4/nmm", "property": "lattice thermal conductivity", "of": {"temperature_K": 300}, "method": {"name": "the phonons' Boltzmann equation with three-phonon, four-phonon and isotope scattering but none by spins, and wave-like tunnelling between branches, on forces from r²SCAN", "program": "The DFT code, phono3py 4.13 and FourPhonon 1.3, with our own scripts for the force constants", "known_error": "In our test of r²SCAN near 300 K on 44 crystals that are bonded in three dimensions, it lay typically 13% above single crystals' measured values and 50% above polycrystals', and one in ten was off by a factor of 2. None of those was a metal or a magnet, or held hydrogen."}, "notes": ["The crystal is taken as perfectly ordered, and any mixing of its elements on one kind of site, as in a solid solution, would usually lower the conductivity, and greatly if their masses differ widely.", "The conductivity is a mean over directions, for the perfect lattice as it is at 0 K, whether or not that survives to this temperature.", "The force constants were fitted to the forces in 48 randomly displaced supercells, with Born charges found by perturbation theory with PBEsol+U, on the crystal as relaxed in that, with a U of 3.5 eV on Fe.", "The strongest bonds set the cubic forces' share, which says little of a loosely held atom.", "The carriers' medians are weighted by the heat that each mode carries, and that of the free path needn't be the product of the other two. These medians follow whichever modes still carry the heat, so more scattering can raise them.", "The carriers' speed along a direction is only its part that way, and the figures that name no direction are of the mean.", "Branches are counted from the lowest at each wavevector.", "The phonons' mesh has 1,183 wavevectors, and a listed mode's share of the heat is that of all its equivalent wavevectors together. The modes nearest Γ also stand for the longer waves that the mesh misses, so their shares, and those of the lowest frequencies, depend on the mesh.", "Tunnelling between branches is in the conductivity, and is left out of the shares of the heat and of the medians.", "The heat capacity and the diffusivity too are the vibrations' alone.", "Wavevectors q are in the reciprocal axes of the conventional cell.", "The remaining notes are on the crystal's structure and ground state.", "In square sheets of Fe in tetrahedra, r²SCAN gives moments that are too large, and often a gap. Real crystals with such sheets are mostly metals, with smaller moments or, as in FeSe and LiFeAs, no magnetic order.", "r²SCAN can choose the wrong magnetic order, or give one to a crystal that really has none."], "caution": "The crystal's structure or ground state is in some doubt; see the notes after the results.", "values": {"conductivity_W_per_m_K": 7.1, "conductivity_by_axis_W_per_m_K": {"a": 8.7, "b": 8.7, "c": 3.9}, "isotopically_pure_conductivity_W_per_m_K": 7.1, "conductivity_in_100_nm_grains_W_per_m_K": 5.0, "conductivity_by_axis_within_one_100_nm_grain_W_per_m_K": {"a": 6.4, "b": 6.4, "c": 2.2}, "frequency_below_which_heat_is_carried_in_100_nm_grains_cm-1": {"50%": 99, "90%": 251}, "percent_of_heat_by_the_lowest_three_branches_in_100_nm_grains": 52, "lattice_thermal_diffusivity_mm2_per_s": 3.1, "isochoric_heat_capacity_MJ_per_m3_K": 2.31, "heat_carriers": {"median_free_path_nm": 19, "median_speed_km_per_s": 2.3, "median_lifetime_ps": 9.0, "percent_of_heat_capacity_that_carries_half_the_heat": 2.4}, "heat_carriers_along_the_best_direction": {"median_speed_km_per_s": 1.8, "median_lifetime_ps": 7.0, "percent_of_heat_capacity_that_carries_half_the_heat": 2.1}, "heat_carriers_along_the_worst_direction": {"median_speed_km_per_s": 2.0, "median_lifetime_ps": 19, "percent_of_heat_capacity_that_carries_half_the_heat": 0.3}, "frequency_below_which_heat_is_carried_cm-1": {"50%": 73, "90%": 227}, "percent_of_heat_by_frequency_cm-1": {"0 to 50": 36, "50 to 100": 27, "100 to 150": 15, "150 to 200": 7, "200 to 250": 7, "250 to 300": 4, "over 300": 3}, "percent_of_heat_by_branch": {"1": 20, "2": 17, "3": 27, "4": 3, "5": 5, "6": 3, "7 to 24": 25}, "modes_that_carry_the_most_heat": [{"branch": 3, "at": "q = (1/13, 0, 0)", "equivalent_wavevectors": 4, "frequency_cm-1": 34, "speed_km_per_s": 5.0, "lifetime_ps": 62, "percent_of_heat": 4.8}, {"branch": 3, "at": "q = (0, 0, 1/7)", "equivalent_wavevectors": 2, "frequency_cm-1": 25, "speed_km_per_s": 4.4, "lifetime_ps": 150, "percent_of_heat": 3.4}, {"branch": 1, "at": "q = (1/13, 0, 1/7)", "equivalent_wavevectors": 8, "frequency_cm-1": 22, "speed_km_per_s": 2.6, "lifetime_ps": 91, "percent_of_heat": 3.1}, {"branch": 2, "at": "q = (1/13, 0, 0)", "equivalent_wavevectors": 4, "frequency_cm-1": 23, "speed_km_per_s": 3.4, "lifetime_ps": 72, "percent_of_heat": 2.5}, {"branch": 3, "at": "q = (1/13, 0, 1/7)", "equivalent_wavevectors": 8, "frequency_cm-1": 43, "speed_km_per_s": 4.8, "lifetime_ps": 20, "percent_of_heat": 2.2}, {"branch": 3, "at": "q = (1/13, 1/13, 0)", "equivalent_wavevectors": 4, "frequency_cm-1": 48, "speed_km_per_s": 4.9, "lifetime_ps": 30, "percent_of_heat": 1.9}, {"branch": 2, "at": "q = (1/13, 0, 1/7)", "equivalent_wavevectors": 8, "frequency_cm-1": 27, "speed_km_per_s": 3.2, "lifetime_ps": 33, "percent_of_heat": 1.7}, {"branch": 3, "at": "q = (1/13, 1/13, 1/7)", "equivalent_wavevectors": 8, "frequency_cm-1": 55, "speed_km_per_s": 4.6, "lifetime_ps": 15, "percent_of_heat": 1.4}], "heat_capacity_weighted_anharmonic_linewidth_percent_of_frequency": 1.1, "cubic_forces_at_classical_thermal_displacements_percent_of_harmonic": 20, "four_phonon_percent_of_heat_carrying_phonons_scattering": 11, "tunnelling_percent_of_conductivity": 2}, "structure": {"origin_choice": 2, "cell": {"a": 3.915, "c": 8.583}, "sites": [["Ca", "2c", 0.25, 0.25, 0.3502], ["Fe", "2a", 0.75, 0.25, 0], ["As", "2c", 0.25, 0.25, 0.8314], ["F", "2b", 0.75, 0.25, 0.5]], "relaxed_in": "r²SCAN", "starting_structure": "a calculated one from the Open Quantum Materials Database"}, "ground_state": {"method": "r²SCAN", "program": "dft", "energy_above_hull_meV_per_atom": 0, "magnetic_order": "antiferromagnetic"}, "notes_on_the_results": {"notes": ["The forces are those of the antiferromagnetic state that was calculated, at 0 K. Its spins then have less symmetry than the crystal, so the fit averages the force constants over their domains, and misses the harmonic forces by 8.0%. Heat that the spins carry is left out, and so is their scattering of phonons. That scattering would lower the lattice's part, above all where the spins are disordered. In our test at 300 K, MnF₂, MnO and MnTe, and NiO and Fe₂O₃ with a U, came out at 0.7 to 1.4 times their measured conductivities, but Cr₂O₃ at 3.4 times.", "The conductivity would be 14% higher without four-phonon scattering, and 3% lower in the relaxation-time approximation.", "Our own correction for the longest sound waves, which phono3py's mesh samples poorly, gives 10% of the conductivity.", "The grains' walls are taken to scatter every phonon. The conductivity in grains includes 0.16 W/(m K) of tunnelling, which was calculated again with the walls' scattering added to the modes' widths. The values by axis within one grain include tunnelling.", "By the fitted force constants, the lowest optical mode at Γ is 97 cm⁻¹, moving the atoms mostly perpendicular to c, with 45% of its kinetic energy on Ca, 23% on F, 19% on Fe and 13% on As; and the lowest mode of the waves that double the cell, at Z, is 45 cm⁻¹, moving the atoms mostly perpendicular to c, with 50% of its kinetic energy on As and 49% on Fe. A mode can be low because its atoms are heavy, so these shares needn't show which atom is held most loosely.", "A separate calculation of its harmonic spectrum, by frozen waves, found no imaginary mode at its own wavevectors.", "The remaining notes are on the crystal's structure and ground state.", "In its magnetic order, a distortion strains the crystal by up to 1.5%, which is averaged out in the structure that is given."]}, "run_times": {"this_property": ["Drawing of randomly displaced supercells: 2 s on 4 vCPUs (AMD EPYC).", "r²SCAN single point, 52 runs (spin-polarised): from 31 s (48 atoms, 24 k-points) to 4.2 min (80 atoms, 36 k-points) on 16 vCPUs (AMD EPYC), summing to 95 min.", "PBEsol+U single point, 7 runs (16 atoms, spin-polarised): from 9 s (24 k-points, light settings) to 33 s (192 k-points) on 4 vCPUs (AMD EPYC), summing to 1.8 min.", "PBEsol+U relaxation (16 atoms, 72 k-points, spin-polarised, 6 steps): 13 s on 16 vCPUs (AMD EPYC).", "PBEsol+U search for the lowest filling of the orbitals (16 atoms, 9 k-points, spin-polarised, light settings): 6 s on 4 vCPUs (AMD EPYC).", "PBEsol+U single point with band energies, 2 runs (16 atoms, 147 k-points, spin-polarised): 11 s (bands at 19 k-points) and 30 s (bands at 93 k-points) on 16 vCPUs (AMD EPYC).", "PBEsol+U DFPT permittivity and Born charges with their ground state (16 atoms, 147 k-points, 392-point k-mesh for the density and further k-points of its own for the field's response, spin-polarised): 2.3 min on 32 vCPUs (AMD EPYC).", "phono3py and FourPhonon, phonon Boltzmann transport with three-phonon scattering and randomly sampled four-phonon processes, after a fit of force constants to given forces (8 atoms, 1,183 three-phonon q-points): 2.1 min on 16 vCPUs (Intel Xeon).", "Together these used 27 vCPU-hours."]}}